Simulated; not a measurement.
{"formula": "Ti3Sn", "space_group": "Cmcm", "property": "surface energy and work function", "of": {"face": "(0 0 1)", "termination": "Ti3Sn, with Ti3Sn at 2.36 Å beneath it as cut"}, "method": {"name": "r²SCAN on a slab", "program": "dft", "known_error": "In our r²SCAN tests on four faces of Fe and Ni, work functions were 0.25 to 1.0 eV too low, and Fe's mean surface energy matched measurement; other magnets' are untested."}, "notes": ["The slab was started in the crystal's magnetic order, and no other was tried at the face.", "The surface stress is rough: in our test on one face of a metal, it went from 0.8 to 1.9 N/m with the mesh and the thickness.", "The moments are sizes, for each element's outermost atoms, however deep those lie. Each is within a sphere whose radius is about 0.4 of its atom's shortest bond, so a change in that bond at the face changes the value by that alone.", "The cut breaks 19.7 Ti–Sn (2.89 to 3.04 Å) and 19.7 Ti–Ti (2.89 to 2.98 Å) bonds per nm², for the two new faces together.", "The slab is bare and stoichiometric. A learned potential (PET-OMat) chose its cut and starting positions, from which r²SCAN relaxed it. A reconstruction may have been missed, and no other thickness was tried.", "The values leave out spin–orbit coupling.", "The remaining notes are on the crystal's structure and ground state.", "r²SCAN can give a metal moments that are too large, or that the real one lacks, and can choose the wrong order."], "caution": "The crystal's structure or ground state is in some doubt; see the notes after the results.", "structure": {"cell": {"a": 6.152, "b": 9.91, "c": 4.728}, "sites": [["Ti", "4c", 0, 0.1392, 0.25], ["Ti", "8g", 0.2408, 0.4086, 0.25], ["Sn", "4c", 0, 0.6675, 0.25]], "relaxed_in": "r²SCAN", "starting_structure": "a calculated one from the Materials Project", "slab": {"atoms": 48, "thickness_A": 14.2, "surface_cell": {"a": 6.15, "b": 9.91, "gamma": 90.0}}}, "values": {"surface_energy_J_per_m2": 1.61, "work_function_eV": 4.15, "tensile_surface_stress_averaged_over_directions_N_per_m": 1.5, "outer_atoms_move_out_from_slab_middle_A": {"Ti": -0.1, "Sn": 0.22}, "moment_within_spheres_of_topmost_atoms_μB": {"Ti": 1.04}, "their_moment_within_spheres_in_the_crystal_μB": {"Ti": {"least": 0.19, "greatest": 0.95}}}, "ground_state": {"method": "r²SCAN", "program": "dft", "energy_above_hull_meV_per_atom": 0, "magnetic_order": "antiferromagnetic"}, "notes_on_the_results": {"notes": ["The remaining notes are on the crystal's structure and ground state.", "The crystal's relaxation began in space group P6_3/mmc with 8 atoms in the primitive cell, and didn't keep that symmetry.", "Against the structure on which the magnetic orders were first compared, the lowest one's relaxation strains the crystal by up to 4.4% and shifts atoms by up to 0.26 Å."]}, "run_times": {"this_property": ["The learned potential PET-OMat, first guess at the structure, which DFT may not use (16 atoms): 6 s on 4 vCPUs (Intel Xeon).", "The learned potential PET-OMat, screening and relaxations of candidate slabs, 3 runs (at most 96 atoms): from 38 s (1 face) to 1.9 min (12 faces) on 16 vCPUs (Intel Xeon), summing to 3.6 min.", "r²SCAN relaxation in a fixed cell, 2 runs (32 atoms, spin-polarised, cell with vacuum): 10 min (32 k-points, 9 steps) and 22 min (48 k-points, 7 steps) on 16 vCPUs (AMD EPYC).", "r²SCAN relaxation in a fixed cell (48 atoms, 24 k-points, spin-polarised, cell with vacuum, 4 steps): 2.1 h on 32 vCPUs (Intel Xeon).", "r²SCAN single point, 6 runs (spin-polarised): from 91 s (16 atoms, 756 k-points) to 13 min (48 atoms, 54 k-points, cell with vacuum) on 16 vCPUs, summing to 33 min.", "r²SCAN relaxation in a fixed cell, with its SCF unconverged (48 atoms, 24 k-points, spin-polarised, cell with vacuum): 14 min on 16 vCPUs (AMD EPYC).", "Together these used 91 vCPU-hours.", "These runs were for 3 cuts of its faces together."]}}